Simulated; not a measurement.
{"formula": "CsAgCl2", "space_group": "Cmcm", "property": "refractive index and optical absorption", "method": {"name": "r²SCAN+rVV10 by independent particles, moved to HSE06's gap, without excitons, local fields, phonons or spin–orbit coupling", "program": "dft", "known_error": "In our tests on 54 crystals with direct gaps over 1.2 eV, it missed the refractive index measured below the gap by 3% on average, while Abbe numbers were about a quarter too high, and absorption near the edge was often only half the measured."}, "notes": ["The onsets share the error of HSE06's gap. In our tests on 80 compounds of Cu or Ag, HSE06 missed the measured gap by 0.35 eV on average, and was usually too narrow.", "The remaining notes are on the crystal's structure and ground state.", "r²SCAN+rVV10 puts Cu's and Ag's filled d levels too high, so such a compound's gap is typically 1 to 2 eV too narrow, and can close."], "values": {"refractive_index_at_long_wavelengths": 1.79, "electronic_permittivity": 3.2, "refractive_index_at_589_nm": 1.82, "refractive_index_at_589_nm_by_polarisation": {"along a": 1.81, "along b": 1.83, "along c": 1.82}, "birefringence_at_long_wavelengths": 0.017, "birefringence_at_589_nm": 0.018, "abbe_number": 37, "onset_of_direct_absorption_at_1_per_μm_eV": 4.35, "onset_above_band_gap_eV": 0.56, "onset_of_direct_absorption_at_10_per_μm_eV": 5.54, "direct_absorption_at_589_nm_per_μm": 0, "efficiency_of_an_ideal_solar_cell_0.5_μm_thick_by_direct_absorption_percent": 0.0}, "structure": {"cell": {"a": 4.348, "b": 19.109, "c": 5.576}, "sites": [["Cs", "4c", 0, 0.0838, 0.25], ["Ag", "4c", 0, 0.3007, 0.25], ["Cl", "4c", 0, 0.4325, 0.25], ["Cl", "4c", 0, 0.724, 0.25]], "relaxed_in": "r²SCAN+rVV10", "starting_structure": "a measured one from the Crystallography Open Database"}, "measured": ["The measured optical gap is 4.17 eV, at an unstated temperature, from a Tauc plot, on a polycrystal, taken here to be of the form with space group Cmcm (Cheng et al., Dalton Transactions, 2026).", "A measured optical gap includes the effect of vibrations, which usually narrow it, by as much as 1 eV in the widest gaps. The exciton's binding lowers it too, and only some calculations include that. It can lie above a calculated one where the gap is indirect or forbidden, or where it is read from a Tauc plot, which depends on the kind of transition that is assumed."], "ground_state": {"method": "r²SCAN+rVV10", "program": "dft", "energy_above_hull_meV_per_atom": 0, "magnetic_order": "none"}, "notes_on_the_results": {"notes": ["Every transition is moved up by 1.01 eV, which makes the least direct gap 4.25 eV, as in HSE06. The band gap in HSE06 is 3.79 eV, and without phonons nothing is absorbed between the two.", "The transition across r²SCAN+rVV10's least direct gap, at Γ, is weak: its Kane energy 2|p|²/m is 1.00 eV, as a mean over polarisations (3.0 along a, 0.00 along b and 0.00 along c). The first transition at that point whose mean Kane energy is 1 eV or more lies 1.59 eV higher.", "Some polarisation reaches 1 per μm at 4.26 eV, and at 4.80 eV all of them do, a spread of 0.54 eV. By axis, it is first reached at 4.26 eV along a, 4.38 eV along b and 4.80 eV along c.", "Up to 11 eV, the mean ε₂, smoothed, has peaks of 2.9 at 7.8 eV and 4.6 at 9.2 eV."]}, "run_times": {"this_property": ["HSE06 single point with band energies (8 atoms, 48 k-points, bands at 1 k-point): 19 s on 16 vCPUs (AMD EPYC).", "r²SCAN+rVV10 single point with independent-particle optics, 2 runs (8 atoms, 80 k-points): 12 s (1 k-point for the optics, 18 empty bands) and 91 s (42 empty bands) on 4 vCPUs (AMD EPYC).", "Together these used 12 vCPU-minutes."]}}